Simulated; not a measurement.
{"material": "amorphous C₄₆Si₂₃H₁₇N₁₄ at 1.939 g/cm³", "family": "covalent amorphous films", "design": {"base": "C", "second": "H", "second_percent": 17, "third": "N", "third_percent": 14, "fourth": "Si", "fourth_percent": 23, "packing": 70}, "nominal_atomic_percent": {"C": 46.0, "H": 17.0, "N": 14.0, "Si": 23.0}, "method": "One cell of this glass, which learned potentials quenched from the melt and DFT then relaxed. One cell's values scatter about the glass's. Springs hindered gas molecules from forming while it was hot, and where there is Si they also hinder any O from bonding to C or H. The density is an input. So fast a quench leaves far more dangling bonds than a real film has, and the composition may really crystallise or unmix. VASP then calculated the cells in r²SCAN+rVV10 at one k-point, without spin. A cell counts as relaxed if no force is over 0.15 eV/Å. A learned potential proposes how the ions follow a strain or a field, and directions in which it slides are pinned. That can leave one cell's modulus a fifth too high. The moduli are Voigt's averages, an upper bound. Neighbours are counted within 0.4 Å of the sum of their covalent radii but not across four-membered rings, and their means are over the atoms other than hydrogen. The mean bond length averages each kind of bond's median, and leaves out bonds to hydrogen. The formation energy is from the elements' crystals and molecules, whose runs had their own cutoff and k-meshes, with no correction. The electrons' responses are plain r²SCAN's. The spectrum is of independent electrons on a finer mesh, with the empty bands raised by HSE06's shift. The index is at 633 nm, from ε∞ in a finite field, with that spectrum's dispersion. A defect's absorption can pull a cell's index below √ε∞.", "check_against_measurements": {"summary": "Against measurements on deposited films, at their measured densities, this method's mean error, and its root-mean-square error in a change, were: Young's modulus 15% high and 31% (9 cases, and 4 with no value); index 31% high and 76% (10 cases, and 7 with no value); dielectric constant κ 4% low and 23% (13 cases, and 1 with no value). Over amorphous materials of all sorts, they were 1% high and 2% for 50 bond lengths, and 1% high and 13% for 53 coordination numbers. The index did no better than predicting no change. No formation energy or thermal conductivity was compared.", "properties": {"Young's modulus": {"bar": "missed, with an error in a change of 31%, against a bar of 22% and 143% for predicting no change", "least_change_taken_as_resolved": "37%"}, "dielectric constant κ": {"bar": "missed, with an error in a change of 23%, against a bar of 15% and 40% for predicting no change", "least_change_taken_as_resolved": "27%"}, "mean bond length": {"bar": "missed, with an error in a change of 2.7% among films, against a bar of 2% and 22% for predicting no change", "least_change_taken_as_resolved": "4%"}, "mean coordination number": {"bar": "missed, with an error in a change of 13% (15% among films), against a bar of 10% and 69% for predicting no change", "least_change_taken_as_resolved": "17%"}}, "failed": {"refractive index": "an error in a change of 76%, against a bar of 3.5% and 18% for predicting no change"}}, "atoms_in_the_cell": {"C": 54, "H": 20, "N": 16, "Si": 27}, "density_g_per_cm3": 1.939, "youngs_modulus_gpa": 113.294, "mean_coordination": 3.216, "mean_bond_length_angstrom": 1.706, "formation_energy_ev_per_atom": 0.093, "pressure_gpa": -5.649, "bulk_modulus_gpa": 65.851, "shear_modulus_gpa": 46.69, "failures": [], "structure_from_the_learned_potential": {"cubic_cell_side_angstrom": 11.224, "positions_angstrom": {"C": [[10.342, 6.787, 1.056], [6.821, 6.761, 2.682], [4.815, 8.541, 6.713], [7.763, 8.659, 0.405], [7.923, 4.042, 8.929], [11.147, 3.414, 6.934], [0.456, 10.376, 2.976], [0.772, 1.823, 4.465], [7.651, 7.66, 10.62], [2.575, 9.414, 7.68], [0.104, 7.289, 6.45], [3.615, 4.7, 1.506], [3.635, 0.988, 11.075], [10.346, 4.551, 4.55], [10.676, 9.384, 3.122], [9.263, 2.239, 7.658], [1.822, 10.178, 2.652], [0.067, 4.85, 9.21], [9.524, 0.525, 4.263], [1.354, 5.949, 0.351], [10.591, 5.494, 10.202], [7.515, 9.599, 8.353], [9.262, 3.392, 8.551], [8.421, 5.878, 4.207], [10.176, 1.533, 1.429], [4.723, 0.014, 3.668], [7.281, 10.464, 9.401], [5.964, 8.097, 6.164], [6.163, 5.706, 9.671], [2.052, 4.968, 10.828], [1.603, 7.851, 1.928], [2.34, 4.832, 8.4], [10.352, 2.217, 6.839], [3.736, 8.98, 7.186], [10.516, 4.327, 7.964], [3.16, 5.962, 1.948], [6.229, 0.265, 9.489], [2.802, 1.405, 10.159], [2.379, 8.937, 2.246], [8.344, 1.185, 3.771], [2.216, 1.421, 4.392], [10.622, 0.695, 0.251], [4.45, 3.921, 2.459], [1.508, 4.715, 9.448], [9.405, 5.337, 5.174], [9.986, 10.855, 10.915], [11.171, 6.121, 0.133], [7.113, 6.251, 4.072], [5.229, 0.376, 8.582], [6.927, 6.431, 10.802], [3.082, 5.082, 7.389], [4.814, 0.338, 5.172], [2.07, 6.591, 1.395], [3.155, 4.344, 0.196]], "H": [[7.516, 1.46, 4.423], [9.282, 6.699, 0.889], [5.172, 6.158, 9.548], [10.145, 4.393, 3.481], [8.506, 1.468, 7.719], [8.161, 4.527, 9.888], [0.628, 8.962, 10.443], [9.523, 5.619, 10.101], [3.59, 3.5, 10.917], [5.31, 0.717, 3.074], [10.562, 2.552, 1.321], [5.819, 0.666, 5.453], [9.699, 3.042, 9.503], [5.265, 10.916, 7.735], [5.097, 10.242, 3.432], [2.009, 8.679, 8.258], [3.457, 8.869, 2.109], [3.637, 6.428, 2.799], [8.918, 5.92, 3.236], [4.605, 10.649, 5.724]], "N": [[6.066, 5.22, 6.796], [5.993, 2.831, 11.116], [9.03, 9.242, 5.827], [4.876, 3.132, 8.469], [10.15, 8.909, 8.498], [2.079, 4.525, 4.723], [4.336, 3.187, 5.618], [4.526, 0.607, 0.594], [4.157, 5.914, 4.952], [0.254, 10.662, 6.447], [0.777, 11.155, 9.026], [2.788, 1.204, 7.255], [7.731, 9.477, 3.328], [1.265, 6.953, 6.048], [7.444, 0.504, 0.8], [8.49, 6.711, 7.783]], "Si": [[4.699, 4.121, 7.041], [7.185, 5.543, 8.104], [10.793, 0.872, 5.652], [6.135, 3.714, 9.625], [8.183, 10.4, 11.117], [9.862, 5.945, 6.918], [10.957, 0.902, 3.117], [9.136, 9.843, 4.088], [7.44, 9.139, 6.579], [2.547, 5.839, 5.758], [10.54, 9.151, 6.771], [8.197, 1.613, 1.946], [6.102, 1.104, 11.149], [3.823, 4.241, 4.257], [0.901, 1.214, 10.159], [3.865, 1.622, 8.601], [7.375, 8.385, 2.179], [2.92, 0.251, 3.304], [10.99, 9.891, 9.681], [0.636, 3.625, 5.155], [5.799, 6.349, 5.443], [6.683, 5.732, 1.258], [11.076, 7.951, 2.152], [6.133, 3.465, 1.583], [3.52, 1.61, 5.659], [1.666, 11.026, 7.531], [8.549, 8.114, 8.862]]}}, "structure_relaxed_by_dft": {"cubic_cell_side_angstrom": 11.224, "positions_angstrom": {"C": [[10.287, 6.731, 1.072], [6.811, 6.764, 2.711], [4.847, 8.524, 6.707], [7.76, 8.651, 0.453], [7.938, 4.01, 8.949], [11.18, 3.36, 6.989], [0.406, 10.355, 2.997], [0.756, 1.826, 4.436], [7.64, 7.664, 10.64], [2.522, 9.398, 7.423], [0.06, 7.275, 6.467], [3.621, 4.714, 1.523], [3.63, 0.946, 11.087], [10.369, 4.551, 4.569], [10.6, 9.384, 3.112], [9.211, 2.253, 7.606], [1.779, 10.163, 2.658], [0.066, 4.804, 9.242], [9.457, 0.508, 4.346], [1.336, 5.947, 0.384], [10.582, 5.459, 10.226], [7.512, 9.601, 8.33], [9.259, 3.365, 8.547], [8.426, 5.863, 4.219], [10.191, 1.526, 1.434], [4.698, 0.006, 3.645], [7.317, 10.447, 9.392], [5.983, 8.065, 6.177], [6.168, 5.694, 9.694], [2.055, 5.005, 10.842], [1.554, 7.835, 1.951], [2.341, 4.816, 8.427], [10.352, 2.203, 6.844], [3.734, 8.971, 7.112], [10.515, 4.297, 8.002], [3.189, 5.992, 1.95], [6.271, 0.267, 9.481], [2.792, 1.406, 10.184], [2.338, 8.923, 2.251], [8.496, 1.45, 3.834], [2.193, 1.404, 4.4], [10.646, 0.723, 0.22], [4.433, 3.899, 2.481], [1.51, 4.702, 9.48], [9.399, 5.301, 5.19], [10.005, 10.851, 10.911], [11.147, 6.091, 0.16], [7.111, 6.227, 4.094], [5.254, 0.365, 8.593], [6.909, 6.447, 10.82], [3.102, 5.079, 7.424], [4.839, 0.352, 5.15], [2.056, 6.585, 1.426], [3.167, 4.371, 0.204]], "H": [[8.141, 2.276, 4.462], [9.228, 6.597, 0.912], [5.165, 6.124, 9.571], [10.25, 4.461, 3.477], [8.415, 1.512, 7.623], [8.155, 4.527, 9.904], [0.675, 8.922, 10.428], [9.515, 5.591, 10.113], [3.583, 3.513, 10.925], [5.235, 0.737, 3.032], [10.567, 2.56, 1.354], [5.846, 0.734, 5.37], [9.74, 2.91, 9.468], [5.274, 10.91, 7.736], [5.127, 10.254, 3.403], [1.788, 8.583, 7.443], [3.421, 8.86, 2.11], [3.685, 6.471, 2.784], [8.945, 5.965, 3.262], [4.695, 10.659, 5.722]], "N": [[6.057, 5.185, 6.818], [6.002, 2.816, 11.136], [9.019, 9.268, 5.819], [4.887, 3.107, 8.485], [10.138, 8.907, 8.505], [2.091, 4.506, 4.763], [4.34, 3.167, 5.622], [4.561, 0.535, 0.538], [4.154, 5.893, 4.971], [0.247, 10.661, 6.449], [0.793, 11.147, 9.027], [2.798, 1.203, 7.272], [7.619, 9.547, 3.364], [1.206, 6.879, 6.071], [7.468, 0.495, 0.819], [8.466, 6.694, 7.789]], "Si": [[4.688, 4.084, 7.051], [7.175, 5.514, 8.128], [10.764, 0.85, 5.666], [6.146, 3.696, 9.644], [8.208, 10.371, 11.155], [9.843, 5.913, 6.937], [10.927, 0.891, 3.123], [9.07, 9.876, 4.064], [7.449, 9.166, 6.552], [2.556, 5.84, 5.792], [10.527, 9.152, 6.771], [8.182, 1.64, 1.968], [6.124, 1.088, 11.155], [3.825, 4.222, 4.263], [0.89, 1.245, 10.154], [3.874, 1.61, 8.631], [7.321, 8.407, 2.218], [2.887, 0.202, 3.319], [11.02, 9.868, 9.69], [0.645, 3.617, 5.183], [5.792, 6.295, 5.466], [6.644, 5.75, 1.272], [11.012, 7.923, 2.163], [6.132, 3.469, 1.599], [3.521, 1.604, 5.662], [1.664, 11.051, 7.527], [8.551, 8.093, 8.879]]}}, "run_times": ["melt and quenches on learned NEPs in LAMMPS, and an anneal on PET-MAD-S 1.6, 6 runs (112 to 117 atoms): 3,114 to 5,223 s each on 4 vCPUs (AMD EPYC, Intel Xeon).", "r²SCAN+rVV10 relaxation in VASP, 6 runs (112 to 117 atoms): 473 to 1,758 s each on 16 vCPUs (AMD EPYC, Intel Xeon).", "r²SCAN response to a field in VASP, with no result, 3 runs: 85 to 118 s each on 16 vCPUs (AMD EPYC).", "r²SCAN+rVV10 elastic constants in VASP, 6 runs (112 to 117 atoms): 1,174 to 3,823 s each on 16 vCPUs (AMD EPYC).", "HSE06 levels in VASP, 4 runs (112 to 116 atoms): 110 to 753 s each on 16 vCPUs (AMD EPYC, Intel Xeon).", "r²SCAN optical spectrum in VASP, 4 runs (112 to 116 atoms): 414 to 563 s each on 16 vCPUs (AMD EPYC, Intel Xeon).", "r²SCAN response to a field in VASP (112 atoms): 1,799 s on 16 vCPUs (AMD EPYC).", "a step, with no result: 9,985 s on 16 vCPUs (AMD EPYC)."]}